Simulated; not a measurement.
{"material": "ScCu₂Ga on BP(001)", "family": "metallic compounds on III–V and II–VI semiconductors", "design": {"semiconductor": "BP", "face": "(001)", "contact": "ScCu2Ga"}, "name": "ScCu₂Ga on BP(001)", "semiconductor": "BP", "semiconductor_face": "(001)", "contact": "ScCu2Ga", "contact_structure": "relaxed from COD 1524876", "contact_space_group": "Fm-3m", "spin": "none, so any magnetic order is left out", "terminating_element": null, "segregated_element": null, "method": "Periodic cells of alternating semiconductor and contact, each with two interfaces and its own orientation of the contact, which takes the strain. The learned potential PET-MAD chose each cell's endings and arrangement. Our DFT code then relaxed all but the semiconductor's middle in r²SCAN (PAW, 480 eV). A barrier joins r²SCAN's Fermi level to the bulk's HSE06 band edges through the electrostatic potential in that middle, with spin–orbit coupling in the valence edge. It and the interface energy are means of the cell's two interfaces. The interface energy is against the bulk semiconductor and the strained contact, whose strain energy is the learned potential's, at the chemical potentials given, which are in the middle of any range that is left free, and against the pure element for any added atoms. That with no reservoir has each cell at the potentials that favour it least, of those that the two crystals allow. A relaxation has settled once its forces are under 0.12 eV/Å and the next step promises under 0.03 eV, or once they are under 0.35 eV/Å and two steps have gained under 0.03 eV.", "check_against_measurements": {"summary": "This method failed its comparison with measurements on such contacts. Against 47 published barriers of cleanly laid contacts on III–V crystals, nearly all pure metals and two on an antimony-covered face, it was 0.30 eV off (root mean square), and 0.19 eV too low on average. The difference between two contacts on one crystal was 0.22 eV off, which is worse than the 0.17 eV of predicting none, though the difference between two semiconductors under one metal did beat that. These compounds, the ordered alloys and interface energies are unchecked. So these values are this method's, and aren't known to be a real contact's.", "properties": {}}, "notes": ["with one cell, the barrier is that of the arrangement found, and another search could give a different one", "every interface is clean and at 0 K; the search lets the outer 3 to 4 Å of each crystal mix, which for a reactive metal can take up most or all of the contact, as that may be only 11 Å thick", "the search is short and can miss the lowest arrangement, and the barriers have no image lowering or band bending", "the k-mesh is shifted to leave out the zone's centre, so states at a band's very edge aren't sampled; a negative barrier means that the Fermi level lies in the band, and its size is rough", "VASP supplied the band edges' small steps from the k-mesh to the true extrema, and the spin–orbit shift"], "caution": "Some of these results are doubtful; see the notes after them.", "electron_barrier_eV": 0.58, "hole_barrier_eV": 1.36, "hse06_band_gap_eV": 1.95, "interface_energy_J_per_m2": 0.7, "interface_energy_with_no_reservoir_J_per_m2": 1.93, "values_are": "means over the cells", "cells_without_a_result": 0, "barrier_standard_error_eV": 0.14, "barrier_standard_error_is": "from the 0.14 eV by which such a contact's cells usually scatter", "chemical_potentials_against_the_elements_eV": {"B": -0.48, "P": -0.48, "Sc": -0.55, "Cu": -0.27, "Ga": -0.55}, "cells": [{"contact_face": "(100)", "contact_strains_percent": [4.5, 4.5], "area_angstrom2": 41.1, "formula": "B36Cu16Ga8P40Sc12", "electron_barrier_eV": 0.58, "hole_barrier_eV": 1.36, "interface_energy_J_per_m2": 0.7, "rough_electron_barriers_at_the_semiconductors_upper_and_lower_faces_from_the_field_in_its_middle_eV": [0.49, 0.68], "k_mesh": [4, 4, 1], "largest_force_eV_per_angstrom": 0.087, "relaxation_settled": true, "thickest_mixed_layer_angstrom": 0.0, "contact_atoms": 36, "contact_atoms_over_3.6_angstrom_from_the_semiconductors": 24, "structure_from_the_learned_potential": {"lattice_angstrom": [[6.409, 0.0, 0.0], [0.0, 6.409, 0.0], [-3.052, -3.08, 35.864]], "species": ["Sc", "Sc", "Ga", "Ga", "Cu", "Cu", "Cu", "Cu", "Sc", "Sc", "Sc", "P", "P", "P", "P", "B", "B", "B", "B", "P", "P", "P", "P", "B", "B", "B", "B", "P", "P", "P", "P", "B", "B", "B", "B", "P", "P", "P", "P", "B", "B", "B", "B", "P", "P", "P", "P", "B", "B", "B", "B", "P", "P", "P", "P", "B", "B", "B", "B", "P", "P", "P", "P", "B", "B", "B", "B", "P", "P", "P", "P", "B", "B", "B", "B", "P", "P", "P", "P", "B", "B", "B", "B", "P", "P", "P", "P", "Sc", "Sc", "Ga", "Ga", "Sc", "Cu", "Cu", "Cu", "Cu", "Sc", "Sc", "Ga", "Ga", "Cu", "Cu", "Cu", "Cu", "Sc", "Ga", "Sc", "Ga", "Cu", "Cu", "Cu", "Cu"], "cartesian_positions_angstrom": [[3.157, 4.596, -14.406], [6.346, 1.19, -14.547], [6.403, 4.752, -14.428], [3.194, 1.5, -14.398], [1.329, 2.891, -13.224], [5.028, 2.971, -13.196], [1.765, 0.004, -12.871], [4.575, 6.325, -12.846], [0.016, 4.762, -11.585], [3.205, 1.739, -11.387], [6.404, 1.602, -11.122], [4.757, 6.303, -10.297], [1.652, 6.309, -10.288], [4.802, 3.339, -10.189], [1.617, 3.332, -10.184], [0.002, 6.4, -9.117], [3.208, 6.37, -9.093], [6.414, 3.203, -9.039], [3.21, 3.243, -9.046], [3.21, 1.592, -7.961], [6.411, 1.582, -7.937], [6.41, 4.82, -7.929], [3.207, 4.819, -7.905], [1.613, 1.593, -6.816], [4.802, 1.594, -6.814], [4.812, 4.816, -6.794], [1.601, 4.816, -6.796], [1.604, 0.003, -5.661], [1.602, 3.201, -5.674], [4.808, 0.003, -5.661], [4.809, 3.201, -5.673], [3.206, 3.204, -4.536], [3.206, 0.001, -4.529], [6.41, 3.202, -4.536], [6.41, 0.004, -4.53], [3.205, 4.807, -3.399], [3.205, 1.602, -3.399], [6.409, 4.807, -3.399], [6.409, 1.602, -3.399], [4.807, 1.602, -2.266], [4.807, 4.807, -2.266], [1.602, 1.602, -2.266], [1.602, 4.807, -2.266], [4.807, 3.205, -1.133], [4.807, 0.0, -1.133], [1.602, 3.205, -1.133], [1.602, 0.0, -1.133], [0.0, 0.0, 0.0], [0.0, 3.205, 0.0], [3.205, 0.0, 0.0], [3.205, 3.205, 0.0], [0.0, 1.602, 1.133], [0.0, 4.807, 1.133], [3.205, 1.602, 1.133], [3.205, 4.807, 1.133], [1.602, 4.807, 2.266], [1.602, 1.602, 2.266], [4.807, 4.807, 2.266], [4.807, 1.602, 2.266], [1.602, 0.0, 3.399], [1.602, 3.205, 3.399], [4.807, 0.0, 3.399], [4.807, 3.205, 3.399], [3.198, 3.205, 4.533], [3.198, -0.001, 4.533], [0.007, 3.205, 4.533], [0.007, -0.001, 4.534], [3.193, 4.806, 5.669], [3.193, 1.601, 5.664], [0.008, 4.806, 5.668], [0.01, 1.602, 5.665], [4.805, 1.604, 6.766], [4.806, 4.808, 6.777], [1.6, 4.807, 6.836], [1.604, 1.603, 6.834], [4.805, 3.197, 7.881], [4.805, 0.01, 7.88], [1.599, 3.203, 7.985], [1.599, 6.41, 7.985], [3.261, 0.014, 9.084], [3.261, 3.189, 9.085], [6.345, 3.217, 9.089], [6.345, 6.398, 9.088], [3.528, 4.805, 10.203], [6.105, 4.807, 10.238], [6.125, 1.601, 10.257], [3.456, 1.599, 10.259], [1.597, 3.26, 11.06], [1.598, 6.347, 11.063], [3.545, 4.803, 12.685], [0.267, 1.598, 12.803], [3.703, 1.602, 12.947], [5.569, 3.596, 13.608], [5.562, 6.011, 13.609], [1.687, 3.441, 13.935], [1.689, 6.159, 13.941], [3.584, 4.779, 15.417], [0.077, 1.589, 15.502], [0.179, 4.824, 15.629], [3.257, 1.658, 15.66], [5.002, 3.184, 17.109], [4.868, 6.482, 17.088], [1.855, 6.343, 16.905], [1.738, 3.3, 16.948], [0.139, 4.912, 18.498], [0.155, 1.517, 18.46], [3.286, 1.671, 18.528], [3.332, 4.79, 18.44], [1.517, 3.145, 19.869], [1.82, 6.399, 19.982], [4.809, 6.382, 19.957], [5.104, 3.157, 19.856]]}, "structure_relaxed_in_r2scan": {"lattice_angstrom": [[6.409, 0.0, 0.0], [0.0, 6.409, 0.0], [-3.021, -3.042, 35.811]], "species": ["Sc", "Sc", "Ga", "Ga", "Cu", "Cu", "Cu", "Cu", "Sc", "Sc", "Sc", "P", "P", "P", "P", "B", "B", "B", "B", "P", "P", "P", "P", "B", "B", "B", "B", "P", "P", "P", "P", "B", "B", "B", "B", "P", "P", "P", "P", "B", "B", "B", "B", "P", "P", "P", "P", "B", "B", "B", "B", "P", "P", "P", "P", "B", "B", "B", "B", "P", "P", "P", "P", "B", "B", "B", "B", "P", "P", "P", "P", "B", "B", "B", "B", "P", "P", "P", "P", "B", "B", "B", "B", "P", "P", "P", "P", "Sc", "Sc", "Ga", "Ga", "Sc", "Cu", "Cu", "Cu", "Cu", "Sc", "Sc", "Ga", "Ga", "Cu", "Cu", "Cu", "Cu", "Sc", "Ga", "Sc", "Ga", "Cu", "Cu", "Cu", "Cu"], "cartesian_positions_angstrom": [[3.193, 4.572, -14.406], [6.397, 1.12, -14.622], [6.399, 4.699, -14.483], [3.19, 1.493, -14.46], [1.328, 2.83, -13.309], [5.068, 2.849, -13.3], [1.83, 0.008, -12.853], [4.559, 6.406, -12.859], [-0.002, 4.697, -11.654], [3.206, 1.778, -11.411], [6.406, 1.586, -11.193], [4.765, 6.29, -10.33], [1.638, 6.288, -10.332], [4.816, 3.349, -10.172], [1.593, 3.344, -10.174], [-0.002, 6.415, -9.134], [3.202, 6.353, -9.14], [6.409, 3.211, -9.018], [3.204, 3.245, -9.059], [3.204, 1.584, -7.989], [6.409, 1.584, -7.941], [6.408, 4.836, -7.939], [3.204, 4.821, -7.926], [1.611, 1.591, -6.824], [4.798, 1.591, -6.823], [4.808, 4.824, -6.801], [1.6, 4.824, -6.802], [1.606, 0.006, -5.665], [1.603, 3.203, -5.685], [4.803, 0.006, -5.664], [4.806, 3.203, -5.684], [3.204, 3.205, -4.541], [3.204, 0.002, -4.529], [6.41, 3.201, -4.542], [6.41, 0.004, -4.534], [3.205, 4.807, -3.399], [3.205, 1.602, -3.399], [6.409, 4.807, -3.399], [6.409, 1.602, -3.399], [4.807, 1.602, -2.266], [4.807, 4.807, -2.266], [1.602, 1.602, -2.266], [1.602, 4.807, -2.266], [4.807, 3.205, -1.133], [4.807, 0.0, -1.133], [1.602, 3.205, -1.133], [1.602, 0.0, -1.133], [0.0, 0.0, 0.0], [0.0, 3.205, 0.0], [3.205, 0.0, 0.0], [3.205, 3.205, 0.0], [0.0, 1.602, 1.133], [0.0, 4.807, 1.133], [3.205, 1.602, 1.133], [3.205, 4.807, 1.133], [1.602, 4.807, 2.266], [1.602, 1.602, 2.266], [4.807, 4.807, 2.266], [4.807, 1.602, 2.266], [1.602, 0.0, 3.399], [1.602, 3.205, 3.399], [4.807, 0.0, 3.399], [4.807, 3.205, 3.399], [3.197, 3.206, 4.54], [3.197, -0.001, 4.54], [0.004, 3.205, 4.538], [0.004, -0.001, 4.538], [3.19, 4.806, 5.684], [3.192, 1.602, 5.676], [0.003, 4.806, 5.677], [0.008, 1.602, 5.676], [4.804, 1.601, 6.783], [4.803, 4.805, 6.796], [1.589, 4.806, 6.847], [1.6, 1.602, 6.844], [4.805, 3.192, 7.914], [4.805, 0.008, 7.913], [1.591, 3.203, 7.994], [1.592, 6.409, 7.994], [3.255, 0.008, 9.082], [3.254, 3.194, 9.083], [6.342, 3.208, 9.104], [6.34, 6.406, 9.104], [3.467, 4.801, 10.215], [6.12, 4.806, 10.236], [6.133, 1.602, 10.287], [3.373, 1.602, 10.238], [1.586, 3.261, 11.046], [1.592, 6.349, 11.017], [3.569, 4.742, 12.656], [0.256, 1.568, 12.784], [3.771, 1.583, 12.869], [5.583, 3.547, 13.7], [5.581, 5.971, 13.622], [1.72, 3.39, 13.948], [1.721, 6.119, 13.89], [3.631, 4.766, 15.384], [0.174, 1.541, 15.471], [0.197, 4.877, 15.611], [3.263, 1.757, 15.623], [5.124, 3.147, 17.034], [4.821, 6.559, 17.022], [1.964, 6.331, 16.839], [1.684, 3.352, 16.903], [0.129, 4.983, 18.432], [0.216, 1.478, 18.368], [3.286, 1.747, 18.462], [3.393, 4.764, 18.333], [1.48, 3.188, 19.792], [1.897, 6.4, 19.896], [4.798, 6.455, 19.876], [5.205, 3.115, 19.773]]}}], "notes_on_the_results": {"notes": ["in cell 1 the two interfaces together are rich in the semiconductor's anions, as the search could choose among a face's endings and add atoms; a real contact with fewer to draw on could have another barrier", "the search could add or remove atoms at the chemical potentials given, as if from a reservoir, and the interface energy includes what that gained; had the two crystals been their only source, with pure elements left over, the same cells would give 1.93 J/m², or less if those elements reacted in turn"]}, "run_times": ["structure search with the learned potential PET-MAD (112 atoms): 650 s on 16 vCPUs (AMD EPYC).", "r²SCAN relaxation in our DFT code (112 atoms): 119 s on 16 vCPUs (AMD EPYC).", "r²SCAN single point in our DFT code (112 atoms): 339 s on 16 vCPUs (Intel Xeon)."]}